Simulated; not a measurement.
{"formula": "CuInSeS", "space_group": "R3m", "property": "electric field gradients and quadrupole couplings", "method": {"name": "r²SCAN", "program": "dft", "known_error": "In our tests on 74 crystals, 83 quadrupole couplings of various elements lay typically 10% from the measured ones, and within 25% four times in five, though small ones can be far off."}, "notes": ["The gradients are for atoms at rest. Vzz is the tensor's principal value of largest size. A coupling is the size of eQVzz/h, for the isotope's tabulated quadrupole moment Q (Stone, IAEA, INDC(NDS)-0833, 2021).", "Spin–orbit coupling is left out, which can move the gradients at and beside In. In our tests it moved some heavy elements' by next to nothing, and Bi's in Bi₂Se₃ by over half.", "The remaining notes are on the crystal's structure and ground state.", "r²SCAN puts Cu's and Ag's filled d levels too high, so such a compound's gap is typically 0.6 to 1.1 eV too narrow, and can close."], "caution": "Some of these results are doubtful; see the notes after them.", "structure": {"cell": {"a": 4.036, "c": 19.575}, "sites": [["Cu", "3a", 0, 0, 0], ["In", "3a", 0, 0, 0.4916], ["Se", "3a", 0, 0, 0.3625], ["S", "3a", 0, 0, 0.881]], "relaxed_in": "r²SCAN", "starting_structure": "a calculated one from the Alexandria database"}, "values": {"sites": {"Cu": {"Vzz_1e21_V_per_m2": 4.28, "asymmetry": 0.0, "Vzz_axis": "along c (towards a neighbouring S)", "isotope": "63Cu", "quadrupole_coupling_size_MHz": 22.8, "highest_NQR_line_MHz": 11.4}, "In": {"Vzz_1e21_V_per_m2": -10.2, "asymmetry": 0.0, "isotope": "115In", "quadrupole_coupling_size_MHz": 190, "highest_NQR_line_MHz": 31.6}, "Se": {"Vzz_1e21_V_per_m2": 24.5, "asymmetry": 0.0}, "S": {"Vzz_1e21_V_per_m2": -4.22, "asymmetry": 0.0, "isotope": "33S", "quadrupole_coupling_size_MHz": 7.09, "highest_NQR_line_MHz": 3.54}}}, "ground_state": {"method": "r²SCAN", "program": "dft", "energy_above_hull_meV_per_atom": 79, "magnetic_order": "none"}, "notes_on_the_results": {"notes": ["By Löwdin's projections, Cu's d orbitals hold 9.80 electrons, and dxy + dx²−y² − (dxz + dyz)/2 − dz² is +0.03, with z along the axis of Vzz. These counts move charge from anions to cations, so they compare only between sites with like neighbours, and to about 0.03 electron. A positive imbalance makes Vzz more positive, but uneven p orbitals, which aren't counted, often outweigh it.", "At In, Se and S, a coarser mesh of k-points may change the gradient by up to a quarter, or by 0.04 × 10²¹ V/m² where it is small.", "The remaining notes are on the crystal's structure and ground state.", "Another structure of this formula, one from the Materials Project in space group I2_12_12_1, lies 74 meV per atom below the crystal."]}, "run_times": {"this_property": ["r²SCAN single point with electric field gradients (4 atoms, 10,976 k-points): 29 s on 16 vCPUs (AMD EPYC).", "r²SCAN single point with electric field gradients (4 atoms, 4,000 k-points): 40 s on 4 vCPUs (AMD EPYC).", "r²SCAN single point (4 atoms, 2,704 k-points): 42 s on 4 vCPUs (AMD EPYC).", "Together these used 13 vCPU-minutes."]}}